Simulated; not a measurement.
{"formula": "BaBi2O4", "space_group": "C2/m", "property": "point defect", "of": {"defect": "Sn on Bi's site", "site": ["Bi", "4i", 0.4296, 0, 0.736]}, "method": {"name": "HSE06 supercell at one k-point, with the atoms held where r²SCAN+rVV10 left them after a search in PBEsol, and corrected for its size", "program": "VASP 6.6.1, with our DFT code for the band gap and the permittivities, and pydefect 0.10.1 for the correction", "known_error": "Twenty donors' levels were 0.13 eV from measured ones on average, but the eight deeper than 0.1 eV were 0.3 off and the worst 1.2."}, "notes": ["Only the nearest neighbours are listed, so longer bonds may be left out.", "In such a compound of Bi, HSE06's gap may be too wide as well as too narrow, and the levels' depths err with it.", "The remaining notes are on the crystal's structure and ground state.", "Without spin–orbit coupling, a wide gap in r²SCAN+rVV10 of an oxide of Bi is typically within about 10% of the measured edge of absorption.", "With spin–orbit coupling a gap in r²SCAN+rVV10 is usually too narrow, so it needn't be nearer the real one than the gap without."], "caution": "Some of these results are doubtful; see the notes after them.", "structure": {"cell": {"a": 19.614, "b": 4.425, "c": 6.076, "beta": 91.65}, "sites": [["Ba", "4i", 0.232, 0, 0.2672], ["Bi", "4i", 0.0993, 0, 0.8142], ["Bi", "4i", 0.4296, 0, 0.736], ["O", "4i", 0.0843, 0, 0.165], ["O", "4i", 0.2022, 0, 0.8403], ["O", "4i", 0.3367, 0, 0.5785], ["O", "4i", 0.4033, 0, 0.0739]], "relaxed_in": "r²SCAN+rVV10", "starting_structure": "a calculated one, made by putting other elements into a structure from the Materials Project or the Crystallography Open Database and relaxing it with the learned potential PET-OMat"}, "values": {"host_band_gap_eV": 3.72, "stable_charges": [1, -1], "transition_levels": [{"charges": "+1/-1", "above_valence_band_eV": 2.21, "below_conduction_band_eV": 1.51}]}, "ground_state": {"method": "r²SCAN+rVV10", "program": "our DFT code", "energy_above_hull_meV_per_atom": 0, "magnetic_order": "none"}, "notes_on_the_results": {"notes": ["Charges from +1 to −1 were calculated, in a supercell of 56 atoms whose images lie 10.7 Å apart. There, at one mean-value k-point, away from Γ, VASP relaxed ten defect structures with PBEsol, and then, with r²SCAN+rVV10, the best at each charge that the defect held. A relaxation stops, often at its first step in the second functional, once it is predicted to gain under 4 meV more in the first or 8 meV in the second, and that gain is counted. One that runs out of steps may have up to 50 meV left. The size correction (after Kumagai and Oba) uses a static permittivity of 9 to 38 by axis. Of two sites it is on the one that is lowest at a charge of −1, by 0.05 eV in PBEsol. Its other charges were started only there, and on another site its levels may differ.", "VASP then ran HSE06 on three of the defect's structures and on the perfect cell, with the atoms held. Those are the states that were stable in r²SCAN or might become so, and the hybrid hasn't tested any other charge. The valence-band top is the perfect cell's highest level, moved by r²SCAN's step from its k-point to the true top, and the gap of 3.7 eV is HSE06's by our DFT code. These values leave out spin–orbit coupling, which narrows the ground state's gap by 0.16 eV.", "As the Fermi level rises through the gap, the defect's charge goes from +1 to −1. (+1/−1) lies 2.21 eV above the valence-band top and 1.51 eV below the conduction-band bottom. It takes more than one electron at once (negative U), and there the charge 0 lies 0.32 eV higher.", "Counting from the valence-band top, the study from r²SCAN+rVV10's energies, in the same gap, has (+1/−1) at 2.19 eV.", "At a charge of −1, it has 4 O at 2.01 to 2.34 Å, where Bi had 4 O at 2.03 to 2.31 Å. At a charge of +1, it has 5 O at 1.96 to 2.14 Å, where Bi had 4 O at 2.03 to 2.31 Å, and lies 0.5 Å off the site, and one O atom has moved 1.1 Å towards the defect's site.", "The remaining notes are on the crystal's structure and ground state.", "The crystal's relaxation moved far from the starting structure."]}, "run_times": {"this_property": ["Our DFT code, r²SCAN single point (14 atoms, 36 k-points): 8 s on 4 vCPUs (AMD EPYC 9R45).", "Our DFT code, r²SCAN single point (14 atoms, 144 k-points): 12 s on 16 vCPUs (AMD EPYC).", "Our DFT code, r²SCAN single point with band energies, 4 runs (14 atoms): from 13 s (100 k-points, bands at 4 k-points) to 29 s (36 k-points, bands at 90 k-points) on 4 vCPUs (Intel Xeon), summing to 86 s.", "Our DFT code, HSE06 single point with band energies (14 atoms, 25 k-points, bands at 6 k-points): 93 s on 16 vCPUs (AMD EPYC).", "Our DFT code, r²SCAN DFPT Γ-point phonons, permittivity and Born charges with their ground state (14 atoms, 36 k-points, further k-points of its own for the field's response): 1.7 min on 4 vCPUs (Intel Xeon 6975P-C).", "pydefect, finite-size charge corrections, 11 runs: 2 to 3 s each on 4 vCPUs (AMD EPYC), summing to 24 s.", "Its runs, timed or not, include those on the perfect crystal, and the semilocal search for the defect's structures."]}}